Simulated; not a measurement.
{"formula": "Li10ZnP4S16", "space_group": "P1", "property": "band gap", "method": {"name": "HSE06, without phonons or spin–orbit coupling, but for the values that name the coupling", "program": "dft", "known_error": "In our tests on 150 semiconductors to which it gave 1 to 4 eV, HSE06 missed the measured gap by 0.3 eV on average, and was up to about 1 eV too narrow in ionic ones."}, "notes": ["Coordinates of k are in the reciprocal axes of the conventional cell."], "structure": {"cell": {"a": 6.111, "b": 7.851, "c": 12.883, "alpha": 90.46, "beta": 90.34, "gamma": 90.16}, "sites": [["Li", "1a", 0, 0, 0], ["Li", "1a", 0.003, 0.0074, 0.5085], ["Li", "1a", 0.0069, 0.5173, 0.4992], ["Li", "1a", 0.012, 0.2605, 0.2693], ["Li", "1a", 0.0076, 0.233, 0.7641], ["Li", "1a", 0.4342, 0.9302, 0.8319], ["Li", "1a", 0.502, 0.5119, 0.1846], ["Li", "1a", 0.5077, 0.0179, 0.1819], ["Li", "1a", 0.5151, 0.7794, 0.4275], ["Li", "1a", 0.9965, 0.5163, 0.002], ["Zn", "1a", 0.5075, 0.4935, 0.6892], ["P", "1a", 0.0099, 0.7469, 0.7518], ["P", "1a", 0.5013, 0.2573, 0.438], ["P", "1a", 0.4979, 0.2733, 0.9345], ["P", "1a", 0.9992, 0.7634, 0.2559], ["S", "1a", 0.1059, 0.5463, 0.183], ["S", "1a", 0.1103, 0.9765, 0.1812], ["S", "1a", 0.1122, 0.7658, 0.4061], ["S", "1a", 0.116, 0.7526, 0.9011], ["S", "1a", 0.1204, 0.522, 0.6815], ["S", "1a", 0.15, 0.9514, 0.6829], ["S", "1a", 0.1607, 0.2609, 0.9379], ["S", "1a", 0.1659, 0.2591, 0.4416], ["S", "1a", 0.5964, 0.2484, 0.7793], ["S", "1a", 0.6062, 0.0494, 0.9965], ["S", "1a", 0.6021, 0.4901, 0.0008], ["S", "1a", 0.6092, 0.2669, 0.2877], ["S", "1a", 0.6111, 0.0563, 0.5189], ["S", "1a", 0.6094, 0.4821, 0.5114], ["S", "1a", 0.6639, 0.7658, 0.2536], ["S", "1a", 0.6771, 0.7539, 0.7247]], "relaxed_in": "r²SCAN", "starting_structure": "a calculated one from the Materials Project"}, "values": {"band_gap_eV": 3.83, "gap_type": "direct", "valence_top_at": "Γ", "conduction_bottom_at": "Γ", "least_direct_gap_eV": 3.83, "band_gap_with_spin_orbit_eV": 3.83}, "ground_state": {"method": "r²SCAN", "program": "dft", "energy_above_hull_meV_per_atom": 11, "band_gap_eV": 3.09, "magnetic_order": "none"}, "notes_on_the_results": {"notes": ["The conduction bands are as low at a point near k = (0.17, 0.01, 0.01), to within 0.01 eV.", "Spin–orbit coupling doesn't change the gap in r²SCAN on this structure, and so is taken not to change HSE06's."]}, "run_times": {"this_property": ["HSE06 single point with band energies (31 atoms, 12 k-points, bands at 9 k-points): 50 s on 32 vCPUs (Intel Xeon).", "r²SCAN+SOC single point with band energies (31 atoms, 18 k-points, with a search for the band edges over many further k-points): 3.6 min on 16 vCPUs (Intel Xeon).", "Together these used 84 vCPU-minutes.", "Of these, the runs added for a study of the band edges with spin–orbit coupling (methods run: r²SCAN+SOC) used 57 vCPU-minutes.", "A calculation may also rest on runs that weren't added for it."]}}